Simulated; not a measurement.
{"formula": "LaYbS3", "space_group": "Pnma", "property": "a calculation that gave no result", "of": {"calculation": "the electrons' response", "settings": {"functional": "hse06"}}, "method": {"name": "the electrons' response in HSE06, for the crystal as relaxed in r²SCAN", "program": "dft"}, "notes": ["The remaining notes are on the crystal's structure and ground state.", "r²SCAN binds trivalent Yb too weakly, by about 0.6 eV for each Yb atom beyond its usual error, and divalent YbCl₂ by 0.4, in our tests against measurement. It also puts Yb's filled 4f levels too high, which narrows the gap of a compound of divalent Yb or closes it.", "The ground state's band edges weren't searched for again with spin–orbit coupling, so its gap with that may be too wide. The ground state's two gaps alone don't show whether spin–orbit coupling has inverted the bands.", "Beside the open 4f shell of trivalent Ce, Eu or Yb, the gap in r²SCAN usually opens at the 4f levels, and was 4 to 8 times too narrow in our tests on five oxides.", "r²SCAN can choose the wrong magnetic order, or give one to a crystal that really has none."], "caution": "The crystal's structure or ground state is in some doubt; see the notes after the results.", "structure": {"cell": {"a": 7.418, "b": 9.958, "c": 6.665}, "sites": [["La", "4c", 0.0939, 0.25, 0.463], ["Yb", "4a", 0, 0, 0], ["S", "4c", 0.4531, 0.25, 0.6326], ["S", "8d", 0.1873, 0.5678, 0.6766]], "relaxed_in": "r²SCAN", "starting_structure": "a calculated one from the Materials Project"}, "ground_state": {"method": "r²SCAN", "program": "dft", "energy_above_hull_meV_per_atom": 67, "magnetic_order": "antiferromagnetic", "kind_of_order_is_decided_in_this_method": false}, "notes_on_the_results": {"notes": ["It was stopped before it finished.", "The remaining notes are on the crystal's structure and ground state.", "The crystal's relaxation began in space group Pna2_1 with 20 atoms in the primitive cell, and ended within 0.03 Å of the higher symmetry of space group Pnma.", "Another structure of this formula, a measured one (COD 1532896) in space group Cmcm, lies 15 meV per atom below the crystal.", "The magnetic order is undecided, since the lowest states are too close to rank with confidence."]}, "run_times": {"this_calculation": ["HSE06 single point, unfinished (40 atoms, 12 k-points, spin-polarised): 5.0 h on 16 vCPUs (Intel Xeon)."]}}